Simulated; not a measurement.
{"formula": "Ba2Ge2Te5", "space_group": "Pna2_1", "property": "point defect", "of": {"defect": "interstitial H"}, "method": {"name": "HSE06 supercell at one k-point, with the atoms held where r²SCAN+rVV10 left them after a search in PBEsol, and corrected for its size", "program": "VASP 6.6.1, with our DFT code for the band gap and the permittivities, and pydefect 0.10.1 for the correction", "known_error": "Hydrogen's levels were 0.09 eV from measured ones on average in eight semiconductors."}, "notes": ["Charges from +1 to −1 were calculated, in a supercell of 72 atoms whose images lie 13.6 Å apart. There, at one mean-value k-point, away from Γ, VASP relaxed 13 defect structures with PBEsol, and then, with r²SCAN+rVV10, the best at each charge that the defect held. A relaxation stops, often at its first step in the second functional, once it is predicted to gain under 4 meV more in the first or 8 meV in the second, and that gain is counted. One that runs out of steps may have up to 50 meV left. The size correction (after Kumagai and Oba) uses a static permittivity of 13.5 to 14.6 by axis.", "Only its likeliest places were calculated, so a lower one may have been missed. Only the nearest neighbours are listed, so longer bonds may be left out.", "The remaining notes are on the crystal's structure and ground state.", "Without spin–orbit coupling, a narrow gap in r²SCAN+rVV10 of a compound of Sb, Te, Hg or Tl can be too wide as well as too narrow."], "values": {"host_band_gap_eV": 1.35, "stable_charges": [1, -1], "transition_levels": [{"charges": "+1/-1", "above_valence_band_eV": 1.14, "below_conduction_band_eV": 0.2}]}, "structure": {"cell": {"a": 13.426, "b": 9.211, "c": 9.993}, "sites": [["Ba", "4a", 0.1658, 0.1044, 0], ["Ba", "4a", 0.181, 0.0613, 0.4829], ["Ge", "4a", 0.0223, 0.3213, 0.6901], ["Ge", "4a", 0.0634, 0.5246, 0.3563], ["Te", "4a", 0.0044, 0.9545, 0.2382], ["Te", "4a", 0.0551, 0.6774, 0.9483], ["Te", "4a", 0.0811, 0.7013, 0.5549], ["Te", "4a", 0.2116, 0.3766, 0.2624], ["Te", "4a", 0.2151, 0.3441, 0.7178]], "relaxed_in": "r²SCAN+rVV10", "starting_structure": "a calculated one from the Materials Project"}, "ground_state": {"method": "r²SCAN+rVV10", "program": "our DFT code", "energy_above_hull_meV_per_atom": 0, "magnetic_order": "none"}, "notes_on_the_results": {"notes": ["VASP then ran HSE06 on three of the defect's structures and on the perfect cell, with the atoms held. Those are the states that were stable in r²SCAN or might become so, and the hybrid hasn't tested any other charge. The valence-band top is the perfect cell's highest level, moved by r²SCAN's step from its k-point to the true top, and the gap of 1.3 eV is HSE06's by our DFT code. These values leave out spin–orbit coupling, which narrows the ground state's gap by 0.04 eV.", "As the Fermi level rises through the gap, the defect's charge goes from +1 to −1. (+1/−1) lies 1.14 eV above the valence-band top and 0.20 eV below the conduction-band bottom. It takes more than one electron at once (negative U), and there the charge 0 lies 0.17 eV higher by a hydrogen-like estimate.", "Counting from the valence-band top, the study from r²SCAN+rVV10's energies, in the same gap, has (+1/−1) at 1.07 eV.", "At a charge of +1, it has 1 Te at 1.71 Å. At a charge of −1, it has 1 Ge at 1.58 Å."]}, "run_times": {"this_property": ["Our DFT code, r²SCAN single point (36 atoms, 8 k-points): 46 s on 4 vCPUs (AMD EPYC).", "Our DFT code, r²SCAN single point (36 atoms, 36 k-points): 34 s on 16 vCPUs (AMD EPYC).", "Our DFT code, r²SCAN single point with band energies, 4 runs (36 atoms, 8 k-points): from 39 s (bands at 14 k-points) to 1.8 min (bands at 53 k-points) on 16 vCPUs (AMD EPYC), summing to 4.3 min.", "Our DFT code, HSE06 single point with band energies (36 atoms, 4 k-points, bands at 3 k-points): 6.3 min on 32 vCPUs (Intel Xeon).", "Our DFT code, r²SCAN single point with band energies (36 atoms, 24 k-points, bands at 4 k-points): 44 s on 16 vCPUs (Intel Xeon).", "Our DFT code, r²SCAN DFPT Γ-point phonons, permittivity and Born charges with their ground state (36 atoms, 24 k-points, further k-points of its own for the field's response): 23 min on 16 vCPUs (Intel Xeon).", "pydefect, finite-size charge corrections, 15 runs: 2 to 4 s each on 4 vCPUs, summing to 41 s.", "Its runs, timed or not, include those on the perfect crystal, and the semilocal search for the defect's structures."]}}